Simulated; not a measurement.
{"formula": "IrAsS4", "space_group": "C2/m", "property": "Seebeck coefficient against doping and temperature", "of": {"carriers": "electrons"}, "method": {"name": "Boltzmann equation at a constant relaxation time, on HSE06's bands with spin–orbit coupling, as our own script fitted them to its levels and r²SCAN's", "program": "The DFT code and BoltzTraP2 26.3.1", "known_error": "In our tests on 16 doped crystals with gaps under 1 eV in r²SCAN, it missed 66 measured coefficients by 20 μV/K in the median, and nine in ten by under 70."}, "notes": ["BoltzTraP2 interpolated the bands from 600 k-points that symmetry leaves distinct, and misses further points near the edges by about 1 meV.", "Each mass is that of one parabolic band with as many electrons and the same conductivity or Seebeck coefficient. Those are of the electrons alone, and count the undoped crystal's own among them.", "The values without an axis are for grains of all orientations side by side. In so low a symmetry the axes are the conductivity's principal ones, which are found anew at each doping and temperature.", "While one sign of carrier conducts, the coefficient depends on how the relaxation time changes with energy, and not on its length. The second set of values has scattering in proportion to the density of states, which in doped crystals missed measurements by more, nearly always falling short, and sometimes had the wrong sign.", "Doping only moves the Fermi level in the static crystal's bands, which is crude at 10²¹ per cm³. Phonon drag and polarons are left out, and whether the crystal can be so doped or so heated isn't calculated."], "caution": "Some of these results are doubtful; see the notes after them.", "structure": {"cell": {"a": 12.405, "b": 3.495, "c": 5.981, "beta": 117.17}, "sites": [["Ir", "2a", 0, 0, 0], ["As", "2d", 0, 0.5, 0.5], ["S", "4i", 0.1213, 0, 0.7916], ["S", "4i", 0.3877, 0, 0.7281]], "relaxed_in": "r²SCAN+rVV10", "starting_structure": "a calculated one from the Alexandria database"}, "values": {"net_doping_per_cm3": [1e+18, 1e+19, 1e+20, 1e+21], "seebeck_coefficient_microvolt_per_K": {"300 K": [-354, -170, -48, null], "600 K": [-446, -253, -100, null], "900 K": [-447, -317, -154, -86]}, "seebeck_coefficient_with_scattering_by_density_of_states_microvolt_per_K": {"300 K": [-301, -126, -21, null], "600 K": [-390, -199, -44, null], "900 K": [-429, -247, -72, 45]}, "seebeck_coefficient_by_axis_microvolt_per_K": {"best conducting": {"300 K": [-355, -171, -50, null], "600 K": [-449, -256, -102, null], "900 K": [-450, -321, -157, -89]}, "second": {"300 K": [-352, -168, -46, null], "600 K": [-443, -250, -97, null], "900 K": [-464, -314, -152, -82]}, "third": {"300 K": [-356, -172, -48, null], "600 K": [-448, -255, -97, null], "900 K": [-367, -314, -149, -86]}}, "conductivity_over_relaxation_time_1e18_per_ohm_m_s": {"300 K": [0.1, 0.98, 8.4, null], "600 K": [0.093, 0.91, 7.9, null], "900 K": [0.097, 0.81, 7.0, 37]}, "conductivity_over_relaxation_time_by_axis_1e18_per_ohm_m_s": {"best conducting": {"300 K": [0.15, 1.4, 13, null], "600 K": [0.14, 1.4, 12, null], "900 K": [0.15, 1.2, 11, 58]}, "second": {"300 K": [0.13, 1.2, 10, null], "600 K": [0.12, 1.1, 9.5, null], "900 K": [0.12, 0.99, 8.4, 44]}, "third": {"300 K": [0.028, 0.27, 2.4, null], "600 K": [0.026, 0.26, 2.3, null], "900 K": [0.029, 0.23, 2.0, 9.2]}}, "undoped_seebeck_coefficient_microvolt_per_K": {"600 K": -350, "900 K": -241}, "undoped_seebeck_coefficient_with_scattering_by_density_of_states_microvolt_per_K": {"600 K": -760, "900 K": -503}, "undoped_seebeck_coefficient_by_axis_microvolt_per_K": {"best conducting": {"600 K": -390, "900 K": -240}, "second": {"600 K": -466, "900 K": -342}, "third": {"600 K": 105, "900 K": 45}}, "undoped_conductivity_over_relaxation_time_1e18_per_ohm_m_s": {"600 K": 0.0011, "900 K": 0.043}, "undoped_conductivity_over_relaxation_time_by_axis_1e18_per_ohm_m_s": {"best conducting": {"600 K": 0.0016, "900 K": 0.065}, "second": {"600 K": 0.0013, "900 K": 0.049}, "third": {"600 K": 0.00048, "900 K": 0.017}}, "undoped_carriers_of_each_sign_per_cm3": {"600 K": 9100000000000000.0, "900 K": 4e+17}, "fermi_level_above_the_conduction_band_bottom_eV": {"300 K": [-0.04, 0.04, 0.21, null], "600 K": [-0.14, -0.01, 0.19, null], "900 K": [-0.25, -0.08, 0.15, 0.48]}, "conductivity_mass_in_electron_masses": {"300 K": [0.28, 0.29, 0.34, null], "600 K": [0.3, 0.31, 0.36, null], "900 K": [0.34, 0.35, 0.4, 0.76]}, "seebeck_mass_in_electron_masses": {"300 K": [0.34, 0.34, 0.35, null], "600 K": [0.35, 0.35, 0.39, null], "900 K": [0.39, 0.39, 0.46, 1.0]}, "highest_power_factor_over_relaxation_time_1e10_W_per_m_K2_s": {"300 K": 5.0, "600 K": 16, "900 K": 27}, "doping_at_that_power_factor_per_cm3": {"300 K": 8e+20, "600 K": 9e+20, "900 K": 1e+21}, "seebeck_coefficient_at_that_power_factor_microvolt_per_K": {"300 K": -37, "600 K": -64, "900 K": -87}, "with_a_coefficient_of_at_least_100_microvolt_per_K": {"highest_power_factor_over_relaxation_time_1e10_W_per_m_K2_s": {"300 K": 2.9, "600 K": 7.9, "900 K": 26}, "doping_at_that_power_factor_per_cm3": {"300 K": 2e+19, "600 K": 5e+19, "900 K": 6e+20}, "seebeck_coefficient_at_that_power_factor_microvolt_per_K": {"300 K": -133, "600 K": -131, "900 K": -100}}, "gap_of_these_bands_eV": 0.91}, "ground_state": {"method": "r²SCAN+rVV10", "program": "dft", "energy_above_hull_meV_per_atom": 9, "magnetic_order": "none"}, "notes_on_the_results": {"notes": ["The bands are r²SCAN's, corrected by a fit to HSE06's own levels at 65 k-points. Near the edges the fit misses a point that is left out of it by about 6 meV, on average.", "The bands have a gap of 0.91 eV, against a gap of 0.37 eV in r²SCAN with spin–orbit coupling.", "Within 0.3 eV of their bottom, the conduction bands have minima at the zone-boundary point k = (1, 0, −0.5) (one valley). Here k is in the reciprocal axes of the conventional cell. Valleys with a barrier of under 15 meV between them count as one.", "The undoped crystal's own electrons and holes change the coefficient by 10 μV/K or more up to 10¹⁸ per cm³ at 900 K, and the second set's often at heavier doping and lower temperature too. Those values hang on the gap, and on giving electrons and holes the same relaxation time.", "The undoped values hang on the gap, and the coefficient above all on the assumption that electrons and holes have the same relaxation time. At 600 K they hold only for a perfect crystal, since a real one's defects can outnumber so few carriers. At 300 K the gap is too wide for the sums to give them.", "A null Seebeck coefficient at one doping is where the Fermi level would lie over 0.5 eV beyond the gap, which wasn't calculated.", "The highest power factor is sought among the dopings of 10¹⁷ to 10²¹ per cm³ that give the coefficient the carriers' own sign, and leave the Fermi level within 0.5 eV of the gap. At 300 and 600 K it is still rising at one of those limits. At 300, 600 and 900 K its coefficient is under 100 μV/K in size, so the carriers' own conduction of heat would leave a poor thermoelectric.", "The remaining notes are on the crystal's structure and ground state.", "In r²SCAN+rVV10, a gap as narrow as this crystal's is often half the real one, or less."]}, "run_times": {"this_property": ["r²SCAN single point, 2 runs (6 atoms): 5 s (80 k-points) and 8 s (384 k-points) on 4 vCPUs (AMD EPYC).", "r²SCAN single point with band energies (6 atoms, 192 k-points, bands at 282 k-points): 11 s on 16 vCPUs (AMD EPYC).", "r²SCAN single point with band energies, 2 runs (6 atoms, 192 k-points): 6 s (bands at 11 k-points) and 8 s (bands at 29 k-points) on 4 vCPUs (AMD EPYC).", "r²SCAN+SOC single point with band energies, 8 runs (6 atoms, 160 k-points): from 5 s (bands at 53 k-points) to 25 s (bands at 129 k-points) on 16 vCPUs, summing to 2.0 min.", "Gaussian-process model of a hybrid's correction to the bands, 3 runs: 2 to 3 s each on 4 vCPUs (AMD EPYC), summing to 7 s.", "HSE06+SOC single point with band energies, 2 runs (6 atoms, 72 k-points, light settings): 35 s (bands at 22 k-points) and 43 s (bands at 18 k-points) on 16 vCPUs (AMD EPYC).", "BoltzTraP2, band interpolation and Boltzmann transport (6 atoms, 5 bands, 600 irreducible k-points): 12 s on 4 vCPUs (AMD EPYC).", "BoltzTraP2, band interpolation and search for valleys (6 atoms, 5 bands, 600 irreducible k-points): 8 s on 4 vCPUs (AMD EPYC).", "Together these used 59 vCPU-minutes."]}}